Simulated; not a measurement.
{"material": "amorphous Ge₂₉Se₇₁", "family": "infrared chalcogenide glasses", "design": {"base": "Se", "second": "Ge", "second_percent": 29, "third": null, "third_percent": 0, "fourth": null, "fourth_percent": 0}, "nominal_atomic_percent": {"Ge": 29.0, "Se": 71.0}, "method": "One cell of this glass, which learned potentials quenched from the melt and DFT then relaxed. One cell's values scatter about the glass's. The melts were cooled under a load, which was chosen to bring six trial glasses near their measured densities. So fast a quench leaves more disorder than a real glass has, and the composition may really crystallise or unmix. VASP then calculated the cells in r²SCAN+rVV10 at one k-point, without spin. A cell counts as relaxed if no force is over 0.15 eV/Å. A learned potential proposes how the ions follow a strain or a field, and directions in which it slides are pinned. That can leave one cell's modulus a fifth too high. The moduli are Voigt's averages, an upper bound. Neighbours are counted within 0.4 Å of the sum of their covalent radii but not across four-membered rings, and their means are over the atoms. The mean bond length averages each kind of bond's median. The formation energy is from the elements' crystals and molecules, whose runs had their own cutoff and k-meshes, with no correction. The electrons' responses are plain r²SCAN's. The spectrum is of independent electrons on a finer mesh, with the empty bands raised by HSE06's shift. Tauc's line is fitted where α is 100,000 to 400,000 per cm. The index is at 1550 nm, from that spectrum alone. The index leaves out the defects' absorption, below the Tauc gap or under 0.25 eV in r²SCAN. A nearly gapless cell's index can be a fifth from the others'.", "check_against_measurements": {"summary": "Against measurements on chalcogenide films and glasses, this method's mean error, and its root-mean-square error in a change, were: density 3% low and 4% (32 cases, and 1 with no value); Young's modulus 14% low and 20% (32 cases); index 7% high and 11% (18 cases); dielectric constant κ 4% high and 24% (8 cases, and 2 with no value); Tauc gap 22% low and 29% (27 cases). Over amorphous materials of all sorts, they were 1% high and 2% for 50 bond lengths, and 1% high and 13% for 53 coordination numbers. Between like materials the Tauc gap did no better than predicting no change. There were too few cases to judge dielectric constant κ. No formation energy or thermal conductivity was compared.", "properties": {"density": {"bar": "met", "least_change_taken_as_resolved": "10%"}, "Young's modulus": {"bar": "missed, with an error in a change of 20%, against a bar of 13% and 44% for predicting no change", "least_change_taken_as_resolved": "22%"}, "refractive index": {"bar": "missed, with an error in a change of 11%, against a bar of 3.5% and 22% for predicting no change", "least_change_taken_as_resolved": "13%"}, "mean bond length": {"bar": "missed, with an error in a change of 2.7% among films, against a bar of 2% and 22% for predicting no change", "least_change_taken_as_resolved": "4%"}, "mean coordination number": {"bar": "missed, with an error in a change of 13% (15% among films), against a bar of 10% and 69% for predicting no change", "least_change_taken_as_resolved": "17%"}}, "failed": {"Tauc gap, between like materials": "an error in a change of 29%, against a bar of 9% and 24% for predicting no change"}}, "atoms_in_the_cell": {"Ge": 29, "Se": 71}, "density_g_per_cm3": 4.171, "youngs_modulus_gpa": 15.417, "mean_coordination": 2.58, "mean_bond_length_angstrom": 2.379, "formation_energy_ev_per_atom": -0.179, "static_dielectric_constant": 7.745, "refractive_index": 2.429, "tauc_gap_ev": 1.816, "bulk_modulus_gpa": 11.066, "shear_modulus_gpa": 6.08, "electronic_dielectric_constant": 5.846, "hse06_gap_between_levels_at_gamma_ev": 1.887, "failures": [], "structure_from_the_learned_potential": {"cubic_cell_side_angstrom": 14.431, "positions_angstrom": {"Ge": [[4.139, 12.811, 12.343], [11.805, 1.79, 8.515], [11.351, 11.757, 12.412], [7.055, 5.133, 3.662], [9.567, 9.101, 11.269], [4.137, 3.07, 4.305], [6.043, 1.392, 11.925], [13.972, 5.182, 1.708], [10.46, 14.278, 0.269], [4.62, 11.635, 6.832], [0.028, 7.684, 10.069], [10.527, 14.045, 5.972], [2.854, 13.638, 5.362], [14.092, 1.735, 10.447], [7.184, 3.846, 10.72], [4.356, 6.045, 5.84], [1.238, 7.697, 6.792], [13.049, 7.095, 4.484], [12.934, 2.247, 1.658], [8.206, 7.18, 10.463], [13.774, 14.059, 4.287], [13.424, 12.494, 0.959], [2.507, 1.287, 11.306], [2.425, 11.173, 0.545], [14.137, 6.636, 13.247], [8.12, 11.487, 5.888], [12.951, 5.471, 7.66], [6.998, 10.215, 9.124], [9.727, 7.357, 2.658]], "Se": [[1.685, 2.726, 9.604], [6.833, 0.116, 1.649], [12.031, 1.428, 13.988], [7.415, 12.312, 2.16], [3.362, 2.621, 6.52], [6.535, 2.921, 4.313], [9.737, 13.488, 12.601], [8.471, 13.628, 4.883], [3.203, 5.222, 3.944], [13.564, 12.338, 13.041], [0.554, 3.365, 0.689], [11.822, 0.971, 4.518], [4.425, 10.431, 12.386], [9.806, 10.031, 5.056], [11.985, 2.82, 10.632], [4.021, 2.23, 12.832], [6.066, 11.08, 0.708], [9.759, 0.781, 7.904], [9.082, 5.025, 9.918], [12.644, 6.144, 9.895], [11.895, 12.178, 6.647], [12.132, 3.426, 6.796], [13.673, 4.854, 4.011], [13.456, 0.111, 8.84], [6.809, 7.44, 1.011], [6.371, 1.91, 9.611], [1.251, 5.195, 12.126], [6.414, 6.903, 5.09], [2.49, 11.341, 5.797], [6.387, 13.551, 12.434], [7.687, 10.562, 11.356], [8.232, 11.994, 8.173], [8.938, 1.155, 1.547], [0.838, 5.416, 7.192], [9.44, 5.282, 3.797], [4.642, 14.007, 6.894], [8.362, 9.19, 3.334], [0.063, 14.425, 2.006], [7.555, 8.045, 8.343], [11.699, 11.71, 10.049], [3.567, 7.983, 6.963], [9.049, 7.085, 0.377], [6.049, 10.533, 5.294], [0.496, 0.987, 12.504], [11.778, 7.159, 6.457], [7.661, 2.867, 12.834], [0.946, 0.578, 5.756], [3.735, 13.963, 3.161], [2.137, 6.717, 10.578], [0.291, 9.253, 8.338], [2.219, 9.896, 12.974], [4.673, 4.307, 7.478], [11.906, 8.291, 2.795], [6.381, 6.953, 11.964], [11.184, 12.426, 1.671], [13.24, 11.782, 4.74], [5.339, 5.335, 10.641], [3.209, 13.672, 10.333], [13.77, 8.673, 12.101], [0.437, 10.806, 1.866], [6.145, 5.254, 1.471], [4.17, 10.388, 1.986], [0.603, 8.404, 4.615], [11.673, 4.953, 1.036], [3.052, 1.729, 2.673], [2.87, 13.417, 14.281], [4.662, 10.677, 9.009], [11.093, 9.495, 9.513], [12.039, 5.436, 13.198], [10.524, 9.725, 13.361], [0.43, 7.223, 0.983]]}}, "structure_relaxed_by_dft": {"cubic_cell_side_angstrom": 14.534, "positions_angstrom": {"Ge": [[4.162, 12.894, 12.462], [11.986, 1.72, 8.557], [11.411, 11.806, 12.536], [7.022, 5.244, 3.671], [9.583, 9.161, 11.361], [4.045, 3.188, 4.264], [6.052, 1.37, 12.054], [14.013, 5.222, 1.692], [10.556, 14.357, 0.288], [4.714, 11.782, 6.879], [14.514, 7.697, 10.087], [10.706, 14.091, 5.96], [2.897, 13.788, 5.416], [14.211, 1.716, 10.576], [7.197, 3.864, 10.884], [4.326, 6.148, 5.847], [1.2, 7.781, 6.814], [13.106, 7.125, 4.527], [13.075, 2.224, 1.696], [8.228, 7.24, 10.552], [13.936, 14.158, 4.273], [13.538, 12.593, 0.973], [2.526, 1.29, 11.457], [2.462, 11.291, 0.615], [14.236, 6.679, 13.294], [8.252, 11.546, 5.927], [13.085, 5.443, 7.692], [7.069, 10.305, 9.164], [9.76, 7.39, 2.707]], "Se": [[1.712, 2.704, 9.723], [6.944, 0.032, 1.855], [12.133, 1.406, 14.131], [7.516, 12.28, 2.162], [3.279, 2.74, 6.483], [6.434, 2.993, 4.169], [9.828, 13.561, 12.724], [8.643, 13.667, 4.877], [3.162, 5.38, 3.931], [13.645, 12.357, 13.161], [0.544, 3.416, 0.692], [11.96, 0.936, 4.475], [4.381, 10.496, 12.456], [9.912, 10.072, 5.059], [12.08, 2.788, 10.67], [4.04, 2.208, 13.004], [6.125, 11.165, 0.647], [9.947, 0.727, 7.895], [9.102, 5.068, 10.101], [12.726, 6.118, 9.923], [12.144, 12.301, 6.671], [12.454, 3.319, 6.83], [13.721, 4.897, 4.003], [13.612, 0.041, 8.995], [6.9, 7.652, 1.015], [6.309, 1.96, 9.742], [1.263, 5.262, 12.174], [6.438, 6.966, 5.187], [2.6, 11.459, 5.807], [6.417, 13.638, 12.581], [7.718, 10.657, 11.415], [8.363, 12.051, 8.221], [9.019, 1.141, 1.519], [0.858, 5.48, 7.184], [9.424, 5.291, 3.792], [4.697, 14.158, 6.942], [8.398, 9.231, 3.382], [0.122, 14.532, 1.981], [7.575, 8.102, 8.414], [11.716, 11.779, 10.159], [3.528, 8.104, 6.954], [9.13, 7.138, 0.413], [6.149, 10.639, 5.367], [0.507, 0.99, 12.651], [11.853, 7.117, 6.518], [7.726, 2.799, 12.95], [0.953, 0.585, 5.801], [3.822, 14.22, 3.246], [2.103, 6.777, 10.594], [0.237, 9.308, 8.375], [2.194, 10.01, 13.148], [4.663, 4.371, 7.44], [11.939, 8.324, 2.861], [6.391, 7.062, 12.055], [11.299, 12.526, 1.706], [13.439, 11.872, 4.733], [5.353, 5.352, 10.844], [3.261, 13.807, 10.456], [13.811, 8.696, 12.121], [0.459, 10.953, 1.953], [6.121, 5.496, 1.488], [4.258, 10.451, 1.956], [0.539, 8.468, 4.641], [11.74, 5.023, 0.954], [2.916, 1.777, 2.699], [2.939, 13.52, 14.426], [4.745, 10.82, 9.053], [11.151, 9.557, 9.63], [12.227, 5.337, 13.206], [10.538, 9.781, 13.46], [0.39, 7.258, 0.949]]}}, "run_times": ["melt and quench on a learned NEP in LAMMPS, and an anneal on PET-MAD-S 1.6, 6 runs (100 atoms): 1,033 to 1,195 s each on 4 vCPUs (AMD EPYC).", "r²SCAN+rVV10 relaxation in VASP, 6 runs (100 atoms): 370 to 1,486 s each on 16 vCPUs (AMD EPYC, Intel Xeon).", "r²SCAN response to a field in VASP, 4 runs (100 atoms): 935 to 3,420 s each on 16 vCPUs (AMD EPYC, Intel Xeon).", "r²SCAN+rVV10 force constants in VASP, 4 runs (100 atoms): 425 to 513 s each on 16 vCPUs (AMD EPYC, Intel Xeon).", "r²SCAN+rVV10 elastic constants in VASP, 6 runs (100 atoms): 825 to 1,074 s each on 16 vCPUs (AMD EPYC, Intel Xeon).", "HSE06 levels in VASP, 4 runs (100 atoms): 151 to 190 s each on 16 vCPUs (Intel Xeon).", "r²SCAN optical spectrum in VASP, 4 runs (100 atoms): 423 to 475 s each on 16 vCPUs (Intel Xeon)."]}